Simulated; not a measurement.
{"formula": "YCrO3", "space_group": "R-3c", "property": "refractive index and optical absorption", "method": {"name": "r²SCAN+U by independent particles, moved to HSE06's gap, without excitons, local fields, phonons or spin–orbit coupling", "program": "dft", "known_error": "We have no test on magnets, and in our tests on 54 other crystals with direct gaps over 1.2 eV, it missed the refractive index measured below the gap by 3% on average."}, "notes": ["In a magnet one shift for all transitions is crude, and those within an ion's own shell, which colour many such crystals, are missing.", "The onsets share the error of HSE06's gap. In our tests on 44 magnetic insulators of 3d metals, HSE06 missed the measured gap, mostly an edge of absorption, by 0.7 eV on average, and was usually too wide.", "Coordinates of k are in the reciprocal axes of the conventional cell.", "The remaining notes are on the crystal's structure and ground state.", "In our tests on oxides, the gap in r²SCAN with a U missed measured ones by 0.5 eV on average, and was about as often too wide as too narrow.", "r²SCAN+U can choose the wrong magnetic order, or give one to a crystal that really has none."], "caution": "The crystal's structure or ground state is in some doubt; see the notes after the results.", "values": {"refractive_index_at_long_wavelengths": 2.11, "electronic_permittivity": 4.45, "refractive_index_at_589_nm": 2.15, "refractive_index_at_589_nm_by_polarisation": {"across c": 2.18, "along c": 2.1}, "birefringence_at_long_wavelengths": 0.072, "birefringence_at_589_nm": 0.075, "abbe_number": 37, "onset_of_direct_absorption_at_1_per_μm_eV": 4.75, "onset_above_band_gap_eV": 0.2, "onset_of_direct_absorption_at_10_per_μm_eV": 5.4, "direct_absorption_at_589_nm_per_μm": 0, "efficiency_of_an_ideal_solar_cell_0.5_μm_thick_by_direct_absorption_percent": 0.0}, "structure": {"cell": {"a": 5.439, "c": 12.804}, "sites": [["Y", "6a", 0, 0, 0.25], ["Cr", "6b", 0, 0, 0], ["O", "18e", 0.4071, 0, 0.25]], "relaxed_in": "r²SCAN+U (U = 1 eV on Cr)", "starting_structure": "a calculated one from the Open Quantum Materials Database"}, "ground_state": {"method": "r²SCAN+U", "program": "dft", "energy_above_hull_meV_per_atom": 60, "magnetic_order": "antiferromagnetic"}, "notes_on_the_results": {"notes": ["Every transition is moved up by 1.49 eV, which makes the least direct gap 4.60 eV, as in HSE06. The band gap in HSE06 is 4.55 eV, and without phonons nothing is absorbed between the two.", "The transition across r²SCAN+U's least direct gap, at the zone-boundary point k = (0, 0.5, 1), is forbidden or nearly so: its Kane energy 2|p|²/m is under 0.01 eV. The first transition at that point whose mean Kane energy is 1 eV or more lies 1.63 eV higher.", "The polarisations' onsets lie close together: their spread, from where one reaches 1 per μm to where all do, is 0.04 eV.", "Up to 12 eV, the mean ε₂, smoothed by 0.1 eV, has peaks of 6.6 at 7.8 eV and 8.1 at 9.3 eV.", "The remaining notes are on the crystal's structure and ground state.", "The crystal lies 60 meV per atom above another structure of this formula, one from the Materials Project in space group Pnma."]}, "run_times": {"this_property": ["HSE06 single point (10 atoms, 4×4×4 k-mesh, spin-polarised): 9 s on 16 vCPUs (AMD EPYC).", "r²SCAN+U single point with independent-particle optics (10 atoms, 7×7×7 k-mesh, 90 bands, k·p interpolation between the k-points, spin-polarised): 86 s on 4 vCPUs (Intel Xeon).", "r²SCAN+U single point with independent-particle optics (10 atoms, 7×7×7 k-mesh, 1 k-point for the optics, 36 empty bands, spin-polarised): 67 s on 4 vCPUs (Intel Xeon).", "Together these used 13 vCPU-minutes."]}}